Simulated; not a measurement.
{"formula": "Pb2ZrTiO6", "space_group": "R3m", "property": "point defect", "of": {"defect": "Hf on Pb's site", "site": ["Pb", "3a", 0, 0, 0]}, "method": {"name": "r²SCAN supercell at one k-point, searched from several starting structures in PBEsol, corrected for its size, and set against HSE06's band edges", "program": "VASP 6.6.1, with our DFT code for the band edges and the permittivity, and pydefect 0.10.1 for the correction", "known_error": "Twenty-nine levels of Ti to Cu, nearly all in tetrahedral semiconductors, were 0.2 eV from measured ones on average, but both in gaps of over 3.5 eV were 0.8 too high; formation energies were 0.5 eV off for Schottky and Frenkel pairs, nearly all in halides, and a like calculation of neutral oxygen vacancies was 0.8 eV off; those tests had no 4d or 5d guest."}, "notes": ["The band edges are HSE06's, by our DFT code, 3.9 eV apart. Aligned by the mean electrostatic potential, HSE06's valence-band top lies 0.43 eV below r²SCAN's, and its conduction-band bottom 0.46 eV above r²SCAN's, whose gap is 2.99 eV with the supercell's settings. These values leave out spin–orbit coupling, which narrows the ground state's gap by 0.04 eV. Unless it is said below, a deep level stays put while those edges move, so its depth changes by that edge's shift.", "Each charge's spin was chosen at a k-point that splits degenerate levels, and in PBEsol unless another came close there, so a higher one may be the true one. Only the nearest neighbours are listed, so longer bonds may be left out. An element's sites are numbered in the order in which the structure lists them.", "Spin–orbit coupling is left out, though it is strong in the 5d shell of Hf, so any level or spin that involves that shell is less sure.", "The remaining notes are on the crystal's structure and ground state.", "In a wide-gap oxide of Ti, V, Nb, Ta, Mo or W, the gap in r²SCAN is typically 0 to 15% below the measured edge of absorption, by our tests."], "caution": "Some of these results are doubtful; see the notes after them.", "structure": {"cell": {"a": 5.735, "c": 14.245}, "sites": [["Pb", "3a", 0, 0, 0], ["Pb", "3a", 0, 0, 0.4975], ["Zr", "3a", 0, 0, 0.7296], ["Ti", "3a", 0, 0, 0.2297], ["O", "9b", 0.1667, 0.8333, 0.2936], ["O", "9b", 0.1768, 0.8232, 0.7987]], "relaxed_in": "r²SCAN", "starting_structure": "a calculated one from the Materials Project"}, "values": {"stable_charges": null, "transition_levels": null, "formation_energy_with_fermi_level_at_valence_band_top_eV": null, "formation_energy_with_fermi_level_in_mid_gap_eV": null}, "ground_state": {"method": "r²SCAN", "program": "our DFT code", "energy_above_hull_meV_per_atom": 31, "magnetic_order": "none"}, "notes_on_the_results": {"notes": ["Charges from +2 to 0 were calculated, in a supercell of 60 atoms whose images lie 10.0 Å apart. There, at one mean-value k-point, away from Γ, VASP relaxed 21 defect structures with PBEsol, and then, with r²SCAN, the best at each charge that the defect held. A relaxation stops, often at its first step in the second functional, once it is predicted to gain under 4 meV more in the first or 8 meV in the second, and that gain is counted. One that runs out of steps may have up to 50 meV left. The size correction (after Kumagai and Oba) uses a static permittivity of 30 to 171 by axis. Each of two sites of Pb had its own search through the charges. The numbers here are for the site Pb1, on which the defect costs least in PBEsol at a charge of +2.", "The defect's levels aren't settled, since at a charge of 0 the whole cell rearranged. Started from the same rearrangement, the perfect supercell gains nothing that matters in PBEsol, so the rearrangement is the defect's own, and reaches too far for this cell.", "The study goes on without counting those runs of the defect, so none of the numbers below is settled. That leaves no calculated state at a charge of 0, though one there may be stable. It may lie far lower, so any formation energy below may be far too high, and any charge beyond those that were calculated is a guess. As the Fermi level rises through the gap, the defect's charge goes from +2 to +1, then 0. (+2/+1) lies 3.18 eV above the valence-band top and 0.70 eV below the conduction-band bottom: its electron traps itself on a single Ti (one with 6 O neighbours). That comes from the closed shell's own orbital, counted from the band edge, which avoids the self-interaction that spreads such a carrier. This level moves with that edge, so HSE06's shift is no part of its depth. (+1/0) isn't settled: at a charge of 0, a state that holds its electron may be missing. It isn't known whether the defect can turn negative.", "At a charge of +2, it has 6 O at 1.96 to 2.23 Å, where Pb had 9 O at 2.44 to 2.92 Å (of which 3 O are now 3.54 to 3.71 Å away), and lies 0.7 Å off the site. At a charge of +1 the defect has the trapped electron. 85% of its orbital is on one Ti. The Ti's 6 bonds to O, of 1.85 to 2.14 Å, lengthen by between 0.00 and 0.15 Å.", "Formation energy, not settled: 1.61 eV with the Fermi level in mid-gap (−2.27 eV at the valence-band top and 4.79 eV or less at the conduction-band bottom), under the conditions of growth that favour the defect most, with chemical potentials, counted from the elements at 0 K, of −6.41 eV for Hf and 0.00 eV for Pb, in equilibrium with elemental Pb, solid PbO from the Materials Project and solid HfO₂ from the Materials Project. Where the energy is below zero, the defect would form until it had moved the Fermi level. These energies put the crystal 31 meV per atom above its competing phases of other formulas, so it is taken as level with them, which narrows the chemical potentials' range or fixes them.", "At a charge of +1 the defect can capture a hole from the valence-band top, which frees 3.18 eV. Its luminescence isn't settled, since its levels aren't, so these numbers are only for information. The atoms then move, by 3.2 amu^½ Å in mass-weighted distance, and give 0.82 eV to phonons, so the emission peaks at 2.36 eV. Of that relaxation, 0.33 eV is the correction for the cell's size, mostly for the ions' polarisation beyond it. The motion and its forces are only those within the cell. By the forces that set off that motion, the phonons' mean energy is 74 meV, and so the Huang–Rhys factor is 11. That makes the band 0.58 eV wide at half its height in the cold, and 0.62 eV at 300 K. The two states' parabolas cross 1.7 eV up, which is the classical barrier to capture without light. Any error in HSE06's gap passes into these energies.", "At a charge of 0 at least one starting structure didn't settle, or rearranged the whole cell, and is left out. Where Hf has a partly filled d or f shell, its levels are less sure, since r²SCAN misplaces such a shell.", "The levels on the other site are only for information, and are from r²SCAN's energies, counted from HSE06's valence-band top. On Pb2 it costs 0.07 eV more in mid-gap, and has (+2/+1) at 3.19 eV; (+1/0) not settled. So a lower state on another site may have been missed.", "No functional gave this defect settled charges or levels, so there are none to compare.", "The remaining notes are on the crystal's structure and ground state.", "Another structure of this formula, one from the Materials Project in space group P4mm, lies 10 meV per atom below the crystal."]}, "run_times": {"this_property": ["Our DFT code, r²SCAN single point (10 atoms, 4×4×4 k-mesh): 6 s on 4 vCPUs (AMD EPYC).", "Our DFT code, HSE06 single point with band energies (10 atoms, 50 k-points, bands at 3 k-points): 34 s on 16 vCPUs (AMD EPYC).", "Our DFT code, r²SCAN single point with band energies (10 atoms, 5×5×5 k-mesh, bands at 4 k-points): 7 s on 4 vCPUs (AMD EPYC).", "Our DFT code, r²SCAN DFPT Γ-point phonons, permittivity and Born charges with their ground state (10 atoms, 4×4×4 k-mesh, further k-points of its own for the field's response): 17 s on 16 vCPUs (AMD EPYC).", "Our DFT code, r²SCAN DFPT Γ-point phonons with their ground state (10 atoms, 320 k-points): 36 s on 16 vCPUs (AMD EPYC).", "pydefect, finite-size charge corrections, 33 runs: 2 to 6 s each on 4 vCPUs, summing to 1.9 min.", "Its runs, timed or not, include those on the perfect crystal, and any on an element, but not those behind its hull of competing phases."]}}